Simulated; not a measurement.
{"formula": "YCu2", "space_group": "Imma", "property": "the elastic constants, and the bulk, shear and Young's moduli", "method": {"name": "small strains, starting from the crystal as relaxed in r²SCAN", "program": "VASP 6.6.1", "run_in": "r²SCAN", "as_run": ["VASP strained the relaxed crystal, in r²SCAN."], "in_general": "The cell is strained slightly along each independent direction, its atoms are relaxed, and the elastic constants are read from the stresses, in the ground state's own method and magnetic order. The moduli are Hill's means for a dense polycrystal at 0 K. They say how a perfect crystal gives at first, and nothing of when it yields or breaks. Our DFT code, VASP or ABINIT gives the forces and stresses, and our own scripts fit the constants to them. Outside our DFT code they also relax the atoms, and they correct VASP's stress for its cutoff."}, "notes": ["VASP strained the relaxed crystal, in r²SCAN."], "structure": {"cell": {"a": 4.285, "b": 6.868, "c": 7.203}, "sites": [["Y", "4e", 0, 0.25, 0.0437], ["Cu", "8h", 0, 0.0537, 0.6652]], "relaxed_in": "r²SCAN", "starting_structure": "a measured one from the Crystallography Open Database"}, "values": {"bulk_modulus_in_GPa": 87, "shear_modulus_in_GPa": 19, "Young's_modulus_in_GPa": 52}, "notes_on_the_results": {"notes": ["Elastic constants in GPa (atoms relaxed under strains of about 2%, x along a and y in the plane of a and b): C₁₁ = 134, C₁₂ = 63.2, C₁₃ = 94.8, C₂₂ = 107, C₂₃ = 59.3, C₃₃ = 122, C₄₄ = 13.8, C₅₅ = 26.3, C₆₆ = 11.6.", "A polycrystal, by Hill's mean: bulk modulus 86.7 GPa, shear modulus 18.7 GPa, Young's modulus 52.3 GPa, Poisson's ratio 0.40."]}, "run_times": {"this_calculation": ["The learned potential PET-OMat, finite-difference Hessian to precondition DFT's relaxation, 6 runs (6 atoms): 9 to 10 s each on 4 vCPUs (AMD EPYC), summing to 57 s.", "VASP, r²SCAN relaxation in a fixed cell for the elastic constants, 6 runs (6 atoms, 16×16×16 k-mesh, 3 steps): 31 to 49 min each on 32 vCPUs, summing to 4.3 h.", "Together these used 138 vCPU-hours."]}}